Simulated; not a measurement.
{"material": "amorphous Sr₀.₆Si₀.₄O₁.₀₂N₀.₂₅ on GaN", "family": "amorphous insulators on GaN and silicon carbide", "design": {"channel": "GaN", "host": "Sr", "guest": "Si", "share": 0.4, "nitrogen": 0.2}, "what": "one periodic stack of amorphous Sr₀.₆Si₀.₄O₁.₀₂N₀.₂₅ and GaN(0001), with two interfaces", "formula": "Ga120Sr30H18N134O58Si20", "method": "Quenched from the melt with the learned potential PET-MAD, and partly relaxed in r²SCAN with the channel's inner planes held. The barriers use this stack's line-up, HSE06 edges for the channel, and dielectric-dependent PBE0 edges for the vibrating glass. The channel is two mirrored halves, whose backs are capped with hydrogen and face each other across a gap.", "check_against_measurements": {"summary": "Barriers for holes were compared with 18 photoemission values from three groups, mostly of simple oxides on GaN. A change of insulator within one group's values was 0.63 eV off, against 1.03 eV for predicting no change, but among the metal oxides alone it was hardly better than predicting no change. Barriers for electrons failed the same check (1.6 eV off, no better than no change), and oxynitrides, the interface's own dipole and the other properties are unchecked.", "properties": {"barrier for holes": {"bar": "missed, with an error in a change of 0.63 eV, where 0.5 was allowed and predicting no change gives 1.03", "least_change_taken_as_resolved": "0.65 eV"}}, "failed": {"barrier for electrons": "an error in a change of 1.63 eV, against a bar of 0.50 and 1.60 for predicting no change"}}, "known_limit": "Against 12 measured cases on GaN and SiC, ten of this method's conduction edges were within about 0.8 eV, as often high as low. MgO's was about 3 eV too low, and that of an oxide of Al and Ti 1.5 eV too high. So a change in the barrier for electrons between insulators was no better than predicting none.", "caveats": ["By our own rule, a cell is partly crystallised if its cations' strongest Bragg peak is over half a perfect crystal's. Glassy ones have 0.15 to 0.4 of it, and some lie between.", "The hybrid's gaps of these glasses can miss those of real films by about 2 eV either way. Silica's is 9.9 eV against a measured 8.9 (Afanas'ev and Stesmans, 2000), and MgO's barriers on GaN are 2.3 eV for holes and 0.1 for electrons, against a measured 1.2 and 2.8 (Supardan and colleagues, 2019)."], "quench_ps": 13.8, "partly_crystallised": false, "strongest_bragg_peak_of_the_cations": 0.208, "barriers_ev": {"electrons": 1.373, "holes": 0.293}, "r2scan_gap_at_one_k_point_ev": 1.538, "largest_force_left_ev_angstrom": 0.055, "structure_from_learned_potential": {"lattice_angstrom": [[9.567, 5.524, 0.0], [-9.567, 5.524, 0.0], [0.0, 0.0, 48.548]], "sites_fractional": [["Ga", 0.0041, 0.503, 0.5782], ["Ga", 0.1637, 0.8357, 0.5771], ["Ga", 0.9979, 0.0002, 0.5769], ["Ga", 0.1648, 0.3337, 0.5765], ["Ga", 0.3337, 0.6696, 0.5781], ["Ga", 0.3345, 0.1693, 0.5765], ["Ga", 0.4982, 0.4982, 0.5787], ["Ga", 0.6637, 0.8303, 0.5782], ["Ga", 0.5001, 0.0088, 0.5791], ["Ga", 0.6799, 0.3354, 0.5772], ["Ga", 0.8361, 0.6718, 0.5767], ["Ga", 0.8367, 0.1679, 0.5798], ["N", 0.1694, 0.6709, 0.5652], ["N", 0.3319, 0.0021, 0.5647], ["N", 0.1678, 0.1683, 0.5642], ["N", 0.3324, 0.5007, 0.5648], ["N", 0.4998, 0.8394, 0.5658], ["N", 0.5068, 0.335, 0.5658], ["N", 0.6638, 0.6634, 0.5648], ["N", 0.8291, 0.9983, 0.5651], ["N", 0.6704, 0.1653, 0.5646], ["N", 0.8395, 0.5072, 0.5641], ["N", 0.9997, 0.8369, 0.563], ["N", 0.0009, 0.334, 0.564], ["Ga", 0.1668, 0.6668, 0.5247], ["Ga", 0.3333, 0.9999, 0.5244], ["Ga", 0.1666, 0.1666, 0.524], ["Ga", 0.3332, 0.5001, 0.5244], ["Ga", 0.5002, 0.8347, 0.5251], ["Ga", 0.5017, 0.3342, 0.5248], ["Ga", 0.6664, 0.6662, 0.5245], ["Ga", 0.8324, 0.0001, 0.5248], ["Ga", 0.6675, 0.1659, 0.5247], ["Ga", 0.8346, 0.5013, 0.5243], ["Ga", 0.9999, 0.8337, 0.5237], ["Ga", 0.9996, 0.3331, 0.5243], ["N", 0.0, 0.5, 0.5113], ["N", 0.1667, 0.8333, 0.5113], ["N", 0.0, 0.0, 0.5113], ["N", 0.1667, 0.3333, 0.5113], ["N", 0.3333, 0.6667, 0.5113], ["N", 0.3333, 0.1667, 0.5113], ["N", 0.5, 0.5, 0.5113], ["N", 0.6667, 0.8333, 0.5113], ["N", 0.5, 0.0, 0.5113], ["N", 0.6667, 0.3333, 0.5113], ["N", 0.8333, 0.6667, 0.5113], ["N", 0.8333, 0.1667, 0.5113], ["Ga", 0.0, 0.5, 0.4709], ["Ga", 0.1667, 0.8333, 0.4709], ["Ga", 0.0, 0.0, 0.4709], ["Ga", 0.1667, 0.3333, 0.4709], ["Ga", 0.3333, 0.6667, 0.4709], ["Ga", 0.3333, 0.1667, 0.4709], ["Ga", 0.5, 0.5, 0.4709], ["Ga", 0.6667, 0.8333, 0.4709], ["Ga", 0.5, 0.0, 0.4709], ["Ga", 0.6667, 0.3333, 0.4709], ["Ga", 0.8333, 0.6667, 0.4709], ["Ga", 0.8333, 0.1667, 0.4709], ["N", 0.1667, 0.6667, 0.4578], ["N", 0.3333, 1.0, 0.4578], ["N", 0.1667, 0.1667, 0.4578], ["N", 0.3333, 0.5, 0.4578], ["N", 0.5, 0.8333, 0.4578], ["N", 0.5, 0.3333, 0.4578], ["N", 0.6667, 0.6667, 0.4578], ["N", 0.8333, 1.0, 0.4578], ["N", 0.6667, 0.1667, 0.4578], ["N", 0.8333, 0.5, 0.4578], ["N", 0.0, 0.8333, 0.4578], ["N", 1.0, 0.3333, 0.4578], ["Ga", 0.1667, 0.6667, 0.4174], ["Ga", 0.3333, 1.0, 0.4174], ["Ga", 0.1667, 0.1667, 0.4174], ["Ga", 0.3333, 0.5, 0.4174], ["Ga", 0.5, 0.8333, 0.4174], ["Ga", 0.5, 0.3333, 0.4174], ["Ga", 0.6667, 0.6667, 0.4174], ["Ga", 0.8333, 1.0, 0.4174], ["Ga", 0.6667, 0.1667, 0.4174], ["Ga", 0.8333, 0.5, 0.4174], ["Ga", 0.0, 0.8333, 0.4174], ["Ga", 1.0, 0.3333, 0.4174], ["N", 0.0, 0.5, 0.4043], ["N", 0.1667, 0.8333, 0.4043], ["N", 0.0, 0.0, 0.4043], ["N", 0.1667, 0.3333, 0.4043], ["N", 0.3333, 0.6667, 0.4043], ["N", 0.3333, 0.1667, 0.4043], ["N", 0.5, 0.5, 0.4043], ["N", 0.6667, 0.8333, 0.4043], ["N", 0.5, 0.0, 0.4043], ["N", 0.6667, 0.3333, 0.4043], ["N", 0.8333, 0.6667, 0.4043], ["N", 0.8333, 0.1667, 0.4043], ["Ga", 0.0, 0.5, 0.3639], ["Ga", 0.1667, 0.8333, 0.3639], ["Ga", 0.0, 0.0, 0.3639], ["Ga", 0.1667, 0.3333, 0.3639], ["Ga", 0.3333, 0.6667, 0.3639], ["Ga", 0.3333, 0.1667, 0.3639], ["Ga", 0.5, 0.5, 0.3639], ["Ga", 0.6667, 0.8333, 0.3639], ["Ga", 0.5, 0.0, 0.3639], ["Ga", 0.6667, 0.3333, 0.3639], ["Ga", 0.8333, 0.6667, 0.3639], ["Ga", 0.8333, 0.1667, 0.3639], ["N", 0.1667, 0.6667, 0.3508], ["N", 0.3333, 1.0, 0.3508], ["N", 0.1667, 0.1667, 0.3508], ["N", 0.3333, 0.5, 0.3508], ["N", 0.5, 0.8333, 0.3508], ["N", 0.5, 0.3333, 0.3508], ["N", 0.6667, 0.6667, 0.3508], ["N", 0.8333, 1.0, 0.3508], ["N", 0.6667, 0.1667, 0.3508], ["N", 0.8333, 0.5, 0.3508], ["N", 0.0, 0.8333, 0.3508], ["N", 1.0, 0.3333, 0.3508], ["H", 0.3333, 1.0, 0.3298], ["H", 0.1667, 0.1667, 0.3298], ["H", 0.3333, 0.5, 0.3298], ["H", 0.5, 0.8333, 0.3298], ["H", 0.6667, 0.6667, 0.3298], ["H", 0.6667, 0.1667, 0.3298], ["H", 0.8333, 0.5, 0.3298], ["H", 0.0, 0.8333, 0.3298], ["H", 1.0, 0.3333, 0.3298], ["Ga", 0.9996, 0.5027, 0.0121], ["Ga", 0.165, 0.8337, 0.9962], ["Ga", 0.0009, 0.9923, 0.9994], ["Ga", 0.149, 0.3162, 0.9986], ["Ga", 0.3201, 0.6512, 0.9987], ["Ga", 0.3457, 0.192, 0.9987], ["Ga", 0.4865, 0.4725, 0.9968], ["Ga", 0.657, 0.8344, 0.9961], ["Ga", 0.5001, 0.9979, 0.0063], ["Ga", 0.6824, 0.333, 0.9995], ["Ga", 0.8319, 0.6668, 0.9951], ["Ga", 0.8584, 0.1701, 0.9998], ["N", 0.1681, 0.672, 0.0141], ["N", 0.3345, 0.0072, 0.0103], ["N", 0.1658, 0.1619, 0.0135], ["N", 0.3248, 0.487, 0.0117], ["N", 0.488, 0.8233, 0.013], ["N", 0.5189, 0.3328, 0.0155], ["N", 0.656, 0.6598, 0.0084], ["N", 0.8309, 0.9917, 0.0126], ["N", 0.677, 0.1598, 0.0119], ["N", 0.8338, 0.5062, 0.0144], ["N", 0.9986, 0.8268, 0.013], ["N", 0.0018, 0.3378, 0.0171], ["Ga", 0.171, 0.6716, 0.0545], ["Ga", 0.331, 0.0014, 0.0528], ["Ga", 0.1662, 0.1657, 0.0532], ["Ga", 0.3323, 0.4974, 0.0522], ["Ga", 0.4995, 0.8302, 0.0536], ["Ga", 0.5018, 0.3337, 0.054], ["Ga", 0.6649, 0.665, 0.0508], ["Ga", 0.8328, 0.9977, 0.0527], ["Ga", 0.6698, 0.168, 0.0535], ["Ga", 0.8293, 0.5015, 0.0545], ["Ga", 0.9991, 0.8318, 0.0525], ["Ga", 0.0008, 0.3312, 0.0561], ["N", 0.0, 0.5, 0.0667], ["N", 0.1667, 0.8333, 0.0667], ["N", 0.0, 0.0, 0.0667], ["N", 0.1667, 0.3333, 0.0667], ["N", 0.3333, 0.6667, 0.0667], ["N", 0.3333, 0.1667, 0.0667], ["N", 0.5, 0.5, 0.0667], ["N", 0.6667, 0.8333, 0.0667], ["N", 0.5, 0.0, 0.0667], ["N", 0.6667, 0.3333, 0.0667], ["N", 0.8333, 0.6667, 0.0667], ["N", 0.8333, 0.1667, 0.0667], ["Ga", 0.0, 0.5, 0.107], ["Ga", 0.1667, 0.8333, 0.107], ["Ga", 0.0, 0.0, 0.107], ["Ga", 0.1667, 0.3333, 0.107], ["Ga", 0.3333, 0.6667, 0.107], ["Ga", 0.3333, 0.1667, 0.107], ["Ga", 0.5, 0.5, 0.107], ["Ga", 0.6667, 0.8333, 0.107], ["Ga", 0.5, 0.0, 0.107], ["Ga", 0.6667, 0.3333, 0.107], ["Ga", 0.8333, 0.6667, 0.107], ["Ga", 0.8333, 0.1667, 0.107], ["N", 0.1667, 0.6667, 0.1202], ["N", 0.3333, 1.0, 0.1202], ["N", 0.1667, 0.1667, 0.1202], ["N", 0.3333, 0.5, 0.1202], ["N", 0.5, 0.8333, 0.1202], ["N", 0.5, 0.3333, 0.1202], ["N", 0.6667, 0.6667, 0.1202], ["N", 0.8333, 1.0, 0.1202], ["N", 0.6667, 0.1667, 0.1202], ["N", 0.8333, 0.5, 0.1202], ["N", 0.0, 0.8333, 0.1202], ["N", 1.0, 0.3333, 0.1202], ["Ga", 0.1667, 0.6667, 0.1605], ["Ga", 0.3333, 1.0, 0.1605], ["Ga", 0.1667, 0.1667, 0.1605], ["Ga", 0.3333, 0.5, 0.1605], ["Ga", 0.5, 0.8333, 0.1605], ["Ga", 0.5, 0.3333, 0.1605], ["Ga", 0.6667, 0.6667, 0.1605], ["Ga", 0.8333, 1.0, 0.1605], ["Ga", 0.6667, 0.1667, 0.1605], ["Ga", 0.8333, 0.5, 0.1605], ["Ga", 0.0, 0.8333, 0.1605], ["Ga", 1.0, 0.3333, 0.1605], ["N", 0.0, 0.5, 0.1737], ["N", 0.1667, 0.8333, 0.1737], ["N", 0.0, 0.0, 0.1737], ["N", 0.1667, 0.3333, 0.1737], ["N", 0.3333, 0.6667, 0.1737], ["N", 0.3333, 0.1667, 0.1737], ["N", 0.5, 0.5, 0.1737], ["N", 0.6667, 0.8333, 0.1737], ["N", 0.5, 0.0, 0.1737], ["N", 0.6667, 0.3333, 0.1737], ["N", 0.8333, 0.6667, 0.1737], ["N", 0.8333, 0.1667, 0.1737], ["Ga", 0.0, 0.5, 0.214], ["Ga", 0.1667, 0.8333, 0.214], ["Ga", 0.0, 0.0, 0.214], ["Ga", 0.1667, 0.3333, 0.214], ["Ga", 0.3333, 0.6667, 0.214], ["Ga", 0.3333, 0.1667, 0.214], ["Ga", 0.5, 0.5, 0.214], ["Ga", 0.6667, 0.8333, 0.214], ["Ga", 0.5, 0.0, 0.214], ["Ga", 0.6667, 0.3333, 0.214], ["Ga", 0.8333, 0.6667, 0.214], ["Ga", 0.8333, 0.1667, 0.214], ["N", 0.1667, 0.6667, 0.2272], ["N", 0.3333, 1.0, 0.2272], ["N", 0.1667, 0.1667, 0.2272], ["N", 0.3333, 0.5, 0.2272], ["N", 0.5, 0.8333, 0.2272], ["N", 0.5, 0.3333, 0.2272], ["N", 0.6667, 0.6667, 0.2272], ["N", 0.8333, 1.0, 0.2272], ["N", 0.6667, 0.1667, 0.2272], ["N", 0.8333, 0.5, 0.2272], ["N", 0.0, 0.8333, 0.2272], ["N", 1.0, 0.3333, 0.2272], ["H", 0.3333, 1.0, 0.2482], ["H", 0.1667, 0.1667, 0.2482], ["H", 0.3333, 0.5, 0.2482], ["H", 0.5, 0.8333, 0.2482], ["H", 0.6667, 0.6667, 0.2482], ["H", 0.6667, 0.1667, 0.2482], ["H", 0.8333, 0.5, 0.2482], ["H", 0.0, 0.8333, 0.2482], ["H", 1.0, 0.3333, 0.2482], ["N", 0.9922, 0.9978, 0.6162], ["Sr", 0.6138, 0.8983, 0.7317], ["O", 0.4626, 0.7846, 0.8402], ["O", 0.8144, 0.8992, 0.7099], ["O", 0.0101, 0.8519, 0.9131], ["O", 0.5543, 0.3545, 0.8822], ["Si", 0.0037, 0.1502, 0.6295], ["O", 0.9348, 0.4989, 0.8666], ["N", 0.9839, 0.7202, 0.8272], ["N", 0.0069, 0.9764, 0.9604], ["Si", 0.1033, 0.7105, 0.8065], ["O", 0.3262, 0.8383, 0.8808], ["Sr", 0.8952, 0.3663, 0.8203], ["O", 0.7918, 0.1552, 0.7259], ["O", 0.8754, 0.271, 0.7747], ["Si", 0.7744, 0.7388, 0.717], ["Si", 0.4846, 0.6543, 0.6287], ["O", 0.3551, 0.6702, 0.6162], ["Si", 0.0067, 0.8258, 0.9469], ["Sr", 0.4777, 0.9519, 0.7989], ["Sr", 0.2343, 0.0991, 0.8124], ["O", 0.1681, 0.2909, 0.6172], ["O", 0.2343, 0.8738, 0.8044], ["O", 0.4845, 0.0515, 0.6156], ["O", 0.9081, 0.7375, 0.7305], ["O", 0.0153, 0.4848, 0.6152], ["O", 0.3096, 0.3228, 0.6637], ["N", 0.8614, 0.3813, 0.6632], ["O", 0.8575, 0.7072, 0.6147], ["Si", 0.5007, 0.2279, 0.7529], ["Sr", 0.1991, 0.5435, 0.8595], ["N", 0.9959, 0.2272, 0.9684], ["O", 0.5364, 0.2568, 0.6544], ["O", 0.3829, 0.4394, 0.8696], ["Sr", 0.8025, 0.5492, 0.7634], ["Sr", 0.5498, 0.1292, 0.8815], ["Sr", 0.723, 0.1332, 0.9411], ["Si", 0.9238, 0.8285, 0.8185], ["Si", 0.5005, 0.5801, 0.8876], ["O", 0.6308, 0.7818, 0.6154], ["O", 0.6249, 0.8771, 0.9608], ["O", 0.3492, 0.2028, 0.6168], ["Si", 0.0016, 0.8483, 0.6265], ["N", 0.3929, 0.3243, 0.967], ["Sr", 0.7508, 0.5492, 0.8519], ["O", 0.6478, 0.6814, 0.8733], ["O", 0.9242, 0.4381, 0.7302], ["Sr", 0.175, 0.5857, 0.743], ["Si", 0.4114, 0.3008, 0.8643], ["Sr", 0.6497, 0.1987, 0.689], ["O", 0.6723, 0.2973, 0.7454], ["Si", 0.8221, 0.2889, 0.7448], ["Sr", 0.0428, 0.1261, 0.8811], ["Sr", 0.4524, 0.5049, 0.6992], ["Sr", 0.2774, 0.4379, 0.9366], ["N", 0.2263, 0.3938, 0.7309], ["Si", 0.3665, 0.9326, 0.7195], ["N", 0.4507, 0.3443, 0.7432], ["Si", 0.9316, 0.3764, 0.8862], ["O", 0.6422, 0.6784, 0.739], ["N", 0.4631, 0.4902, 0.6185], ["Si", 0.4263, 0.1252, 0.6367], ["Sr", 0.5674, 0.6683, 0.7864], ["O", 0.4899, 0.0851, 0.93], ["Si", 0.4538, 0.814, 0.8728], ["Sr", 0.002, 0.5351, 0.9474], ["Sr", 0.1639, 0.057, 0.6824], ["Sr", 0.719, 0.8971, 0.8443], ["Sr", 0.1292, 0.8965, 0.7563], ["N", 0.8541, 0.6734, 0.9559], ["O", 0.4767, 0.9386, 0.6967], ["O", 0.1357, 0.8425, 0.6143], ["Sr", 0.0518, 0.3566, 0.6891], ["O", 0.2653, 0.6147, 0.9625], ["O", 0.9669, 0.285, 0.863], ["O", 0.9883, 0.835, 0.6597], ["N", 0.1579, 0.8274, 0.957], ["Sr", 0.1241, 0.8594, 0.8708], ["O", 0.9865, 0.9271, 0.7912], ["Si", 0.2828, 0.3012, 0.7465], ["O", 0.1776, 0.1552, 0.7618], ["O", 0.7864, 0.2948, 0.9028], ["Sr", 0.9822, 0.6364, 0.6911], ["O", 0.9604, 0.9412, 0.8444], ["O", 0.4308, 0.0978, 0.7302], ["O", 0.8777, 0.0543, 0.9212], ["O", 0.7095, 0.42, 0.8064], ["O", 0.1811, 0.6081, 0.6927], ["O", 0.6601, 0.9078, 0.7818], ["O", 0.7526, 0.7297, 0.8158], ["O", 0.3115, 0.0106, 0.6563], ["Sr", 0.6187, 0.3997, 0.9337], ["Sr", 0.7742, 0.8733, 0.6596], ["Si", 0.8773, 0.3515, 0.6299], ["O", 0.7423, 0.3464, 0.6126], ["Sr", 0.7028, 0.4942, 0.6445], ["N", 0.47, 0.1745, 0.7858], ["O", 0.0018, 0.1365, 0.6624], ["O", 0.5201, 0.5498, 0.919], ["O", 0.0713, 0.4539, 0.9062], ["O", 0.7551, 0.3464, 0.9648], ["Sr", 0.2798, 0.0918, 0.9356], ["Si", 0.3278, 0.3338, 0.6312], ["Si", 0.0034, 0.1137, 0.9442], ["O", 0.2086, 0.8836, 0.7099], ["O", 0.1439, 0.2001, 0.9252], ["O", 0.3705, 0.8452, 0.7466], ["O", 0.6026, 0.9332, 0.8844], ["N", 0.8827, 0.1952, 0.6184], ["N", 0.2779, 0.139, 0.8675], ["Si", 0.5681, 0.2724, 0.8126], ["O", 0.045, 0.6656, 0.7747], ["O", 0.6118, 0.1759, 0.8309], ["Sr", 0.3106, 0.7828, 0.6583], ["O", 0.7227, 0.6382, 0.6894], ["Sr", 0.3838, 0.8322, 0.9366], ["Sr", 0.9098, 0.0672, 0.7639], ["Sr", 0.7384, 0.8, 0.9271], ["O", 0.4096, 0.6648, 0.8902], ["O", 0.468, 0.3232, 0.8307], ["O", 0.4992, 0.6823, 0.6613], ["O", 0.1401, 0.5907, 0.816]]}, "structure_after_r2scan": {"lattice_angstrom": [[9.567, 5.524, 0.0], [-9.567, 5.524, 0.0], [0.0, 0.0, 48.548]], "sites_fractional": [["Ga", 0.0034, 0.5022, 0.5785], ["Ga", 0.1636, 0.8354, 0.5772], ["Ga", 0.998, 0.0002, 0.577], ["Ga", 0.1647, 0.3338, 0.5766], ["Ga", 0.3331, 0.6694, 0.5782], ["Ga", 0.3341, 0.169, 0.5766], ["Ga", 0.498, 0.4984, 0.5788], ["Ga", 0.6632, 0.8302, 0.5782], ["Ga", 0.4997, 0.0086, 0.5792], ["Ga", 0.6794, 0.3349, 0.5773], ["Ga", 0.8362, 0.672, 0.5768], ["Ga", 0.8367, 0.1677, 0.5799], ["N", 0.1687, 0.6704, 0.5653], ["N", 0.3316, 0.0023, 0.5647], ["N", 0.1679, 0.1687, 0.5643], ["N", 0.3323, 0.5007, 0.5649], ["N", 0.4994, 0.8394, 0.5658], ["N", 0.5064, 0.3349, 0.5659], ["N", 0.6638, 0.6636, 0.5648], ["N", 0.8291, 0.9981, 0.5652], ["N", 0.6704, 0.1651, 0.5647], ["N", 0.8394, 0.5071, 0.5642], ["N", 0.9998, 0.837, 0.563], ["N", 0.001, 0.334, 0.5641], ["Ga", 0.1667, 0.6667, 0.5248], ["Ga", 0.3333, 0.0, 0.5244], ["Ga", 0.1666, 0.1667, 0.5241], ["Ga", 0.3331, 0.5001, 0.5245], ["Ga", 0.5001, 0.8349, 0.5252], ["Ga", 0.5017, 0.3343, 0.5249], ["Ga", 0.6664, 0.6662, 0.5246], ["Ga", 0.8323, 0.0001, 0.5249], ["Ga", 0.6675, 0.1659, 0.5247], ["Ga", 0.8346, 0.5014, 0.5244], ["Ga", 0.9999, 0.8338, 0.5237], ["Ga", 0.9997, 0.3332, 0.5244], ["N", 0.0, 0.5, 0.5113], ["N", 0.1667, 0.8333, 0.5113], ["N", 0.0, 0.0, 0.5113], ["N", 0.1667, 0.3333, 0.5113], ["N", 0.3333, 0.6667, 0.5113], ["N", 0.3333, 0.1667, 0.5113], ["N", 0.5, 0.5, 0.5113], ["N", 0.6667, 0.8333, 0.5113], ["N", 0.5, 0.0, 0.5113], ["N", 0.6667, 0.3333, 0.5113], ["N", 0.8333, 0.6667, 0.5113], ["N", 0.8333, 0.1667, 0.5113], ["Ga", 0.0, 0.5, 0.4709], ["Ga", 0.1667, 0.8333, 0.4709], ["Ga", 0.0, 0.0, 0.4709], ["Ga", 0.1667, 0.3333, 0.4709], ["Ga", 0.3333, 0.6667, 0.4709], ["Ga", 0.3333, 0.1667, 0.4709], ["Ga", 0.5, 0.5, 0.4709], ["Ga", 0.6667, 0.8333, 0.4709], ["Ga", 0.5, 0.0, 0.4709], ["Ga", 0.6667, 0.3333, 0.4709], ["Ga", 0.8333, 0.6667, 0.4709], ["Ga", 0.8333, 0.1667, 0.4709], ["N", 0.1667, 0.6667, 0.4578], ["N", 0.3333, 1.0, 0.4578], ["N", 0.1667, 0.1667, 0.4578], ["N", 0.3333, 0.5, 0.4578], ["N", 0.5, 0.8333, 0.4578], ["N", 0.5, 0.3333, 0.4578], ["N", 0.6667, 0.6667, 0.4578], ["N", 0.8333, 1.0, 0.4578], ["N", 0.6667, 0.1667, 0.4578], ["N", 0.8333, 0.5, 0.4578], ["N", 0.0, 0.8333, 0.4578], ["N", 1.0, 0.3333, 0.4578], ["Ga", 0.1667, 0.6667, 0.4174], ["Ga", 0.3333, 1.0, 0.4174], ["Ga", 0.1667, 0.1667, 0.4174], ["Ga", 0.3333, 0.5, 0.4174], ["Ga", 0.5, 0.8333, 0.4174], ["Ga", 0.5, 0.3333, 0.4174], ["Ga", 0.6667, 0.6667, 0.4174], ["Ga", 0.8333, 1.0, 0.4174], ["Ga", 0.6667, 0.1667, 0.4174], ["Ga", 0.8333, 0.5, 0.4174], ["Ga", 0.0, 0.8333, 0.4174], ["Ga", 1.0, 0.3333, 0.4174], ["N", 0.0, 0.5, 0.4043], ["N", 0.1667, 0.8333, 0.4043], ["N", 0.0, 0.0, 0.4043], ["N", 0.1667, 0.3333, 0.4043], ["N", 0.3333, 0.6667, 0.4043], ["N", 0.3333, 0.1667, 0.4043], ["N", 0.5, 0.5, 0.4043], ["N", 0.6667, 0.8333, 0.4043], ["N", 0.5, 0.0, 0.4043], ["N", 0.6667, 0.3333, 0.4043], ["N", 0.8333, 0.6667, 0.4043], ["N", 0.8333, 0.1667, 0.4043], ["Ga", 0.0, 0.5, 0.3639], ["Ga", 0.1667, 0.8333, 0.3639], ["Ga", 0.0, 0.0, 0.3639], ["Ga", 0.1667, 0.3333, 0.3639], ["Ga", 0.3333, 0.6667, 0.3639], ["Ga", 0.3333, 0.1667, 0.3639], ["Ga", 0.5, 0.5, 0.3639], ["Ga", 0.6667, 0.8333, 0.3639], ["Ga", 0.5, 0.0, 0.3639], ["Ga", 0.6667, 0.3333, 0.3639], ["Ga", 0.8333, 0.6667, 0.3639], ["Ga", 0.8333, 0.1667, 0.3639], ["N", 0.1667, 0.6667, 0.3508], ["N", 0.3333, 1.0, 0.3508], ["N", 0.1667, 0.1667, 0.3508], ["N", 0.3333, 0.5, 0.3508], ["N", 0.5, 0.8333, 0.3508], ["N", 0.5, 0.3333, 0.3508], ["N", 0.6667, 0.6667, 0.3508], ["N", 0.8333, 1.0, 0.3508], ["N", 0.6667, 0.1667, 0.3508], ["N", 0.8333, 0.5, 0.3508], ["N", 0.0, 0.8333, 0.3508], ["N", 1.0, 0.3333, 0.3508], ["H", 0.3333, 1.0, 0.3298], ["H", 0.1667, 0.1667, 0.3298], ["H", 0.3333, 0.5, 0.3298], ["H", 0.5, 0.8333, 0.3298], ["H", 0.6667, 0.6667, 0.3298], ["H", 0.6667, 0.1667, 0.3298], ["H", 0.8333, 0.5, 0.3298], ["H", 0.0, 0.8333, 0.3298], ["H", 1.0, 0.3333, 0.3298], ["Ga", 0.9997, 0.5034, 0.0118], ["Ga", 0.1641, 0.8342, 0.9963], ["Ga", 0.0004, 0.9927, 0.9995], ["Ga", 0.1482, 0.3165, 0.9986], ["Ga", 0.3201, 0.6521, 0.9986], ["Ga", 0.3448, 0.192, 0.9983], ["Ga", 0.4849, 0.4723, 0.9966], ["Ga", 0.6563, 0.8348, 0.9964], ["Ga", 0.5003, 0.9986, 0.006], ["Ga", 0.6815, 0.334, 0.9995], ["Ga", 0.8314, 0.6679, 0.9952], ["Ga", 0.8582, 0.171, 1.0], ["N", 0.168, 0.6727, 0.014], ["N", 0.3345, 0.0077, 0.0105], ["N", 0.1654, 0.1625, 0.0135], ["N", 0.3243, 0.4873, 0.0116], ["N", 0.4878, 0.8241, 0.0131], ["N", 0.5177, 0.3329, 0.0154], ["N", 0.6557, 0.6604, 0.0085], ["N", 0.8309, 0.9925, 0.0127], ["N", 0.677, 0.1611, 0.0118], ["N", 0.8337, 0.5068, 0.0144], ["N", 0.9981, 0.8273, 0.0131], ["N", 0.0018, 0.3386, 0.0172], ["Ga", 0.1708, 0.6716, 0.0543], ["Ga", 0.331, 0.0017, 0.0525], ["Ga", 0.1662, 0.1658, 0.0531], ["Ga", 0.3322, 0.4974, 0.0521], ["Ga", 0.4992, 0.8303, 0.0535], ["Ga", 0.5018, 0.3337, 0.0539], ["Ga", 0.6646, 0.6651, 0.0507], ["Ga", 0.8328, 0.9977, 0.0527], ["Ga", 0.6697, 0.1679, 0.0533], ["Ga", 0.8295, 0.5018, 0.0544], ["Ga", 0.999, 0.8319, 0.0525], ["Ga", 0.0009, 0.3316, 0.056], ["N", 0.0, 0.5, 0.0667], ["N", 0.1667, 0.8333, 0.0667], ["N", 0.0, 0.0, 0.0667], ["N", 0.1667, 0.3333, 0.0667], ["N", 0.3333, 0.6667, 0.0667], ["N", 0.3333, 0.1667, 0.0667], ["N", 0.5, 0.5, 0.0667], ["N", 0.6667, 0.8333, 0.0667], ["N", 0.5, 0.0, 0.0667], ["N", 0.6667, 0.3333, 0.0667], ["N", 0.8333, 0.6667, 0.0667], ["N", 0.8333, 0.1667, 0.0667], ["Ga", 0.0, 0.5, 0.107], ["Ga", 0.1667, 0.8333, 0.107], ["Ga", 0.0, 0.0, 0.107], ["Ga", 0.1667, 0.3333, 0.107], ["Ga", 0.3333, 0.6667, 0.107], ["Ga", 0.3333, 0.1667, 0.107], ["Ga", 0.5, 0.5, 0.107], ["Ga", 0.6667, 0.8333, 0.107], ["Ga", 0.5, 0.0, 0.107], ["Ga", 0.6667, 0.3333, 0.107], ["Ga", 0.8333, 0.6667, 0.107], ["Ga", 0.8333, 0.1667, 0.107], ["N", 0.1667, 0.6667, 0.1202], ["N", 0.3333, 1.0, 0.1202], ["N", 0.1667, 0.1667, 0.1202], ["N", 0.3333, 0.5, 0.1202], ["N", 0.5, 0.8333, 0.1202], ["N", 0.5, 0.3333, 0.1202], ["N", 0.6667, 0.6667, 0.1202], ["N", 0.8333, 1.0, 0.1202], ["N", 0.6667, 0.1667, 0.1202], ["N", 0.8333, 0.5, 0.1202], ["N", 0.0, 0.8333, 0.1202], ["N", 1.0, 0.3333, 0.1202], ["Ga", 0.1667, 0.6667, 0.1605], ["Ga", 0.3333, 1.0, 0.1605], ["Ga", 0.1667, 0.1667, 0.1605], ["Ga", 0.3333, 0.5, 0.1605], ["Ga", 0.5, 0.8333, 0.1605], ["Ga", 0.5, 0.3333, 0.1605], ["Ga", 0.6667, 0.6667, 0.1605], ["Ga", 0.8333, 1.0, 0.1605], ["Ga", 0.6667, 0.1667, 0.1605], ["Ga", 0.8333, 0.5, 0.1605], ["Ga", 0.0, 0.8333, 0.1605], ["Ga", 1.0, 0.3333, 0.1605], ["N", 0.0, 0.5, 0.1737], ["N", 0.1667, 0.8333, 0.1737], ["N", 0.0, 0.0, 0.1737], ["N", 0.1667, 0.3333, 0.1737], ["N", 0.3333, 0.6667, 0.1737], ["N", 0.3333, 0.1667, 0.1737], ["N", 0.5, 0.5, 0.1737], ["N", 0.6667, 0.8333, 0.1737], ["N", 0.5, 0.0, 0.1737], ["N", 0.6667, 0.3333, 0.1737], ["N", 0.8333, 0.6667, 0.1737], ["N", 0.8333, 0.1667, 0.1737], ["Ga", 0.0, 0.5, 0.214], ["Ga", 0.1667, 0.8333, 0.214], ["Ga", 0.0, 0.0, 0.214], ["Ga", 0.1667, 0.3333, 0.214], ["Ga", 0.3333, 0.6667, 0.214], ["Ga", 0.3333, 0.1667, 0.214], ["Ga", 0.5, 0.5, 0.214], ["Ga", 0.6667, 0.8333, 0.214], ["Ga", 0.5, 0.0, 0.214], ["Ga", 0.6667, 0.3333, 0.214], ["Ga", 0.8333, 0.6667, 0.214], ["Ga", 0.8333, 0.1667, 0.214], ["N", 0.1667, 0.6667, 0.2272], ["N", 0.3333, 1.0, 0.2272], ["N", 0.1667, 0.1667, 0.2272], ["N", 0.3333, 0.5, 0.2272], ["N", 0.5, 0.8333, 0.2272], ["N", 0.5, 0.3333, 0.2272], ["N", 0.6667, 0.6667, 0.2272], ["N", 0.8333, 1.0, 0.2272], ["N", 0.6667, 0.1667, 0.2272], ["N", 0.8333, 0.5, 0.2272], ["N", 0.0, 0.8333, 0.2272], ["N", 1.0, 0.3333, 0.2272], ["H", 0.3333, 1.0, 0.2482], ["H", 0.1667, 0.1667, 0.2482], ["H", 0.3333, 0.5, 0.2482], ["H", 0.5, 0.8333, 0.2482], ["H", 0.6667, 0.6667, 0.2482], ["H", 0.6667, 0.1667, 0.2482], ["H", 0.8333, 0.5, 0.2482], ["H", 0.0, 0.8333, 0.2482], ["H", 1.0, 0.3333, 0.2482], ["N", 0.9928, 0.9979, 0.6164], ["Sr", 0.6144, 0.9005, 0.7313], ["O", 0.4494, 0.7789, 0.8405], ["O", 0.8134, 0.8978, 0.709], ["O", 0.0096, 0.8557, 0.9134], ["O", 0.548, 0.3506, 0.8819], ["Si", 0.0039, 0.1503, 0.6296], ["O", 0.9286, 0.4996, 0.8667], ["N", 0.9761, 0.7149, 0.8263], ["N", 0.0071, 0.9791, 0.9606], ["Si", 0.0986, 0.7084, 0.8062], ["O", 0.3235, 0.8397, 0.8823], ["Sr", 0.8902, 0.3675, 0.8206], ["O", 0.7941, 0.1565, 0.7259], ["O", 0.8698, 0.2693, 0.7752], ["Si", 0.771, 0.737, 0.7161], ["Si", 0.4829, 0.6546, 0.6287], ["O", 0.3532, 0.6703, 0.6163], ["Si", 0.0053, 0.8282, 0.9471], ["Sr", 0.471, 0.948, 0.7986], ["Sr", 0.2274, 0.0947, 0.8129], ["O", 0.1682, 0.2911, 0.6173], ["O", 0.2291, 0.8717, 0.8049], ["O", 0.4837, 0.0518, 0.6155], ["O", 0.9022, 0.7336, 0.7303], ["O", 0.0124, 0.4839, 0.6154], ["O", 0.3092, 0.322, 0.6639], ["N", 0.8592, 0.3794, 0.6635], ["O", 0.858, 0.7076, 0.6148], ["Si", 0.4953, 0.2266, 0.7532], ["Sr", 0.1979, 0.5403, 0.8591], ["N", 0.995, 0.2287, 0.9686], ["O", 0.5353, 0.2576, 0.6544], ["O", 0.3794, 0.4391, 0.8691], ["Sr", 0.8018, 0.5469, 0.7636], ["Sr", 0.5503, 0.1291, 0.8814], ["Sr", 0.7213, 0.1342, 0.9415], ["Si", 0.9162, 0.8234, 0.8176], ["Si", 0.497, 0.5792, 0.8871], ["O", 0.6292, 0.7814, 0.6154], ["O", 0.623, 0.8767, 0.9611], ["O", 0.3481, 0.2027, 0.6169], ["Si", 0.0023, 0.8485, 0.6266], ["N", 0.391, 0.3249, 0.967], ["Sr", 0.7432, 0.5469, 0.851], ["O", 0.6432, 0.6806, 0.8725], ["O", 0.9201, 0.4377, 0.7308], ["Sr", 0.1748, 0.5897, 0.7425], ["Si", 0.405, 0.2976, 0.864], ["Sr", 0.6472, 0.2042, 0.6899], ["O", 0.6663, 0.2909, 0.7452], ["Si", 0.8185, 0.2874, 0.7451], ["Sr", 0.0338, 0.1212, 0.881], ["Sr", 0.4479, 0.5081, 0.6992], ["Sr", 0.2749, 0.4396, 0.936], ["N", 0.228, 0.3998, 0.7321], ["Si", 0.3644, 0.9351, 0.7196], ["N", 0.4519, 0.3498, 0.7449], ["Si", 0.9298, 0.3791, 0.8861], ["O", 0.6354, 0.6782, 0.7372], ["N", 0.4623, 0.4906, 0.6189], ["Si", 0.4258, 0.1256, 0.6367], ["Sr", 0.5602, 0.6593, 0.7842], ["O", 0.489, 0.0879, 0.9302], ["Si", 0.4482, 0.8125, 0.873], ["Sr", 0.9974, 0.535, 0.9469], ["Sr", 0.1637, 0.0561, 0.6826], ["Sr", 0.7077, 0.8913, 0.8418], ["Sr", 0.1244, 0.8965, 0.756], ["N", 0.8526, 0.676, 0.956], ["O", 0.4771, 0.9447, 0.697], ["O", 0.1361, 0.8424, 0.6143], ["Sr", 0.0451, 0.3522, 0.6901], ["O", 0.2642, 0.6156, 0.9626], ["O", 0.9643, 0.2869, 0.863], ["O", 0.9896, 0.8356, 0.6597], ["N", 0.1563, 0.8293, 0.9571], ["Sr", 0.1167, 0.8541, 0.8704], ["O", 0.9819, 0.9256, 0.7909], ["Si", 0.2829, 0.3042, 0.7473], ["O", 0.1761, 0.157, 0.7622], ["O", 0.7863, 0.2968, 0.9034], ["Sr", 0.9794, 0.6335, 0.6909], ["O", 0.9488, 0.934, 0.8438], ["O", 0.4186, 0.0992, 0.7299], ["O", 0.8735, 0.0544, 0.922], ["O", 0.7029, 0.4156, 0.806], ["O", 0.1787, 0.6049, 0.6925], ["O", 0.6545, 0.9025, 0.7815], ["O", 0.7452, 0.7238, 0.8143], ["O", 0.3114, 0.0113, 0.6564], ["Sr", 0.6147, 0.3967, 0.9331], ["Sr", 0.7759, 0.8722, 0.6591], ["Si", 0.8753, 0.3496, 0.6302], ["O", 0.7399, 0.3443, 0.6128], ["Sr", 0.7024, 0.4946, 0.6446], ["N", 0.4632, 0.1693, 0.7858], ["O", 0.0031, 0.1372, 0.6625], ["O", 0.5182, 0.5487, 0.9185], ["O", 0.0704, 0.458, 0.9058], ["O", 0.753, 0.3484, 0.9648], ["Sr", 0.2762, 0.0925, 0.9342], ["Si", 0.3275, 0.334, 0.6314], ["Si", 0.0013, 0.1154, 0.9444], ["O", 0.2053, 0.8783, 0.7096], ["O", 0.1399, 0.2015, 0.9249], ["O", 0.3713, 0.8498, 0.7467], ["O", 0.5997, 0.9317, 0.8835], ["N", 0.8823, 0.1943, 0.6186], ["N", 0.2695, 0.1367, 0.8675], ["Si", 0.5617, 0.268, 0.8125], ["O", 0.0448, 0.6663, 0.7741], ["O", 0.6063, 0.1732, 0.8311], ["Sr", 0.3109, 0.7838, 0.6589], ["O", 0.7208, 0.6364, 0.6885], ["Sr", 0.3796, 0.8323, 0.9362], ["Sr", 0.908, 0.069, 0.7645], ["Sr", 0.7354, 0.8004, 0.9268], ["O", 0.406, 0.6637, 0.8905], ["O", 0.4617, 0.3191, 0.8305], ["O", 0.4968, 0.6844, 0.6613], ["O", 0.1346, 0.5884, 0.8161]]}, "definitions": "The barrier for holes is the channel's valence edge less the insulator's, and that for electrons is the insulator's conduction edge less the channel's. By our own rule, the glass's valence edge passes over one filled level for every 20 anions, which in oxides usually puts it 0.2 to 0.7 eV under the highest, and with nitrogen can put it further. Its conduction edge passes over up to as many empty levels that are spread over fewer than ten atoms.", "run_times": ["r²SCAN and HSE06 on the channel's crystal (4 atoms): 11 s on 16 vCPUs (Intel Xeon).", "melt, quench and vibrations of the glass with PET-MAD, 6 runs (109 atoms): 2,587 to 2,991 s each on 4 vCPUs (AMD EPYC).", "r²SCAN relaxation of the glass in the DFT code, 6 runs (109 atoms): 108 to 742 s each on 16 vCPUs (AMD EPYC, Intel Xeon).", "levels of the glass in the DFT code, once with HSE06 and twice with dielectric-dependent PBE0, 6 runs (109 atoms): 178 to 311 s each on 16 vCPUs (AMD EPYC).", "melt and quench of the insulator on the channel with PET-MAD, 10 runs (290 atoms): 871 to 2,170 s each on 16 vCPUs (AMD EPYC, Intel Xeon).", "r²SCAN relaxation of the stack in the DFT code, 10 runs (380 atoms): 400 to 1,351 s each on 16 vCPUs (AMD EPYC, Intel Xeon)."]}